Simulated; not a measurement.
{"formula": "Na2YMnSe4", "space_group": "P2/m", "property": "plasma frequency and Fermi velocity", "method": {"name": "r²SCAN", "program": "The DFT code and BoltzTraP2 26.3.1", "known_error": "In our tests on 28 metals, its plasma frequencies missed the measured ones by 13% in the median and were mostly too high, most of all in the magnets Fe and FeSn, at 1.7 and 2.6 times the measured."}, "notes": ["BoltzTraP2 interpolated the bands from 2169 irreducible k-points. The sums over the Fermi surface are at 300 K, without spin–orbit coupling. The plasma frequency is Drude's, unscreened. All electrons are taken to have one mean free path λ, which isn't calculated. Correlations that make electrons heavier are left out.", "These are the figures of the magnetic order that is given, and can change much with that order.", "The remaining notes are on the crystal's structure and ground state.", "Without a U, r²SCAN can turn an insulating sulfide or selenide with moments into a metal, as r²SCAN did GaV₄S₈ in our tests, though most such metals had no gap in HSE06 either.", "r²SCAN can give a metal moments that are too large, or that the real one lacks, and can choose the wrong order."], "caution": "Some of these results are doubtful; see the notes after them.", "values": {"plasma_frequency_eV": 1.36, "rms_fermi_velocity_1e5_m_per_s": 2.73, "resistivity_times_mean_free_path_1e-16_ohm_m2": 77.2, "lowest_plasma_frequency_eV": 0.95, "highest_plasma_frequency_eV": 1.67, "resistivity_times_mean_free_path_along_best_axis_1e-16_ohm_m2": 56.7, "resistivity_times_mean_free_path_along_worst_axis_1e-16_ohm_m2": 143, "spin_polarisation_of_current_percent": 100}, "structure": {"cell": {"a": 6.832, "b": 4.004, "c": 7.284, "beta": 108.18}, "sites": [["Na", "1a", 0, 0, 0], ["Na", "1e", 0.5, 0.5, 0], ["Y", "1f", 0, 0.5, 0.5], ["Mn", "1g", 0.5, 0, 0.5], ["Se", "2m", 0.2629, 0, 0.7233], ["Se", "2n", 0.2761, 0.5, 0.2818]], "relaxed_in": "r²SCAN", "starting_structure": "a calculated one from the Alexandria database"}, "ground_state": {"method": "r²SCAN", "program": "dft", "energy_above_hull_meV_per_atom": 47, "magnetic_order": "ferromagnetic"}, "notes_on_the_results": {"notes": ["The plasma frequency is 1.67 eV along b, 1.38 at 6° from the normal to the bc plane and 0.95 at 6° from c, with a root mean square of 1.36.", "The resistivity times λ is 56.7 × 10⁻¹⁶ Ω m² along b, 70.2 normal to the bc plane and 143 along c, with a harmonic mean of 77.2.", "The mean plasma frequency is 1.36 eV for the majority spin and 0.00 eV for the minority spin, which add in squares. In these sums the two spins have 0.23 and 0.00 states per eV and atom. With one relaxation time, the current's spin polarisation is 100%, in favour of the majority spin.", "In this method it has few carriers, whose number rests on a slight overlap of the bands, so these figures are only rough."]}, "run_times": {"this_property": ["r²SCAN single point with band energies, 9 runs (8 atoms, 480 k-points, spin-polarised): from 22 s (bands at 826 k-points) to 89 s (bands at 723 k-points) on 16 vCPUs, summing to 7.5 min.", "BoltzTraP2, band interpolation and Boltzmann transport, 4 runs (8 atoms, 6 bands): from 4 s (113 irreducible k-points) to 18 s (2,169 irreducible k-points) on 4 vCPUs (Intel Xeon), summing to 32 s.", "Together these used 2.0 vCPU-hours."]}}